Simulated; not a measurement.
{"formula": "LiCrN2", "space_group": "Pna2_1", "property": "electric field gradients and quadrupole couplings", "method": {"name": "r²SCAN", "program": "dft", "known_error": "In our tests on 74 crystals, none a known magnet or with a U, 83 quadrupole couplings lay typically 10% from the measured ones, but small ones can be far off, and in four salts with nearly degenerate d orbitals Fe's Mössbauer splittings were mostly 1.6 to 3 times too large."}, "notes": ["The gradients are for atoms at rest. Vzz is the tensor's principal value of largest size. A coupling is the size of eQVzz/h, for the isotope's tabulated quadrupole moment Q (Stone, IAEA, INDC(NDS)-0833, 2021). A site's number counts its element's sites in the structure's order.", "The gradients are those of the magnetic state, whose order, uneven filling of the orbitals or slight distortion can give a site a gradient or an asymmetry that the structure's symmetry forbids. Where it makes a site's atoms differ, the largest is given. An NQR line leaves out the hyperfine field of that order, which would split it.", "The remaining notes are on the crystal's structure and ground state.", "r²SCAN can give a metal moments that are too large, or that the real one lacks, and can choose the wrong order."], "caution": "Some of these results are doubtful; see the notes after them.", "structure": {"cell": {"a": 5.36, "b": 6.469, "c": 5.054}, "sites": [["Li", "4a", 0.0833, 0.1233, 0], ["Cr", "4a", 0.0739, 0.6256, 0.0118], ["N", "4a", 0.0517, 0.5958, 0.3591], ["N", "4a", 0.1069, 0.1554, 0.4229]], "relaxed_in": "r²SCAN", "starting_structure": "a calculated one from the Alexandria database"}, "values": {"sites": {"Li": {"Vzz_1e21_V_per_m2": -0.05, "asymmetry": 0.55, "isotope": "7Li", "quadrupole_coupling_size_MHz": 0.051, "highest_NQR_line_MHz": 0.027}, "Cr": {"Vzz_1e21_V_per_m2": 1.5, "asymmetry": 0.45, "isotope": "53Cr", "quadrupole_coupling_size_MHz": 5.43, "highest_NQR_line_MHz": 2.81}, "N1": {"Vzz_1e21_V_per_m2": 0.53, "asymmetry": 0.9, "Vzz_axis": "at 84° to its shortest bond (to Cr)", "isotope": "14N", "quadrupole_coupling_size_MHz": 0.26, "highest_NQR_line_MHz": 0.254}, "N2": {"Vzz_1e21_V_per_m2": 0.77, "asymmetry": 0.37, "Vzz_axis": "at 83° to its shortest bond (to Cr)", "isotope": "14N", "quadrupole_coupling_size_MHz": 0.382, "highest_NQR_line_MHz": 0.321}}}, "ground_state": {"method": "r²SCAN", "program": "dft", "energy_above_hull_meV_per_atom": 119, "magnetic_order": "ferromagnetic"}, "notes_on_the_results": {"notes": ["By Löwdin's projections, N1's p orbital along the axis of Vzz holds 1.41 electrons, and the two across it 1.37 each on average; N2's p orbital along the axis of Vzz holds 1.41 electrons, and the two across it 1.38 each on average. These counts move charge from anions to cations, so they compare only between sites with like neighbours, and to about 0.03 electron. In our tests an imbalance of under 0.2 electron followed the gradient poorly.", "At Li and Cr, a coarser mesh of k-points may change the gradient by up to a quarter, or by 0.04 × 10²¹ V/m² where it is small.", "Where the asymmetry is near 1, Vzz's sign and axis say little.", "The remaining notes are on the crystal's structure and ground state.", "Without a U, r²SCAN may turn an insulating nitride with moments into a metal: in our tests HSE06 opened a gap of over 0.3 eV in 12 of 40 such metals."]}, "run_times": {"this_property": ["r²SCAN single point with electric field gradients, 2 runs (16 atoms, spin-polarised): 65 s (504 k-points) and 83 s (1,008 k-points) on 16 vCPUs (Intel Xeon).", "r²SCAN single point (16 atoms, 504 k-points, spin-polarised): 65 s on 16 vCPUs (Intel Xeon).", "Together these used 57 vCPU-minutes."]}}